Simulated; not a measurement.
{"formula": "BaF2", "space_group": "Fm-3m", "property": "the optical frequencies, with the atoms that move in each", "method": {"name": "lattice dynamics at Γ, starting from the crystal as relaxed in BLYP", "program": "our DFT code", "run_in": "BLYP", "as_run": ["Our DFT code calculated the vibrations at Γ by perturbation theory in BLYP, for the relaxed crystal."], "in_general": "The harmonic frequencies at the zone centre of the primitive cell are calculated in the ground state's own method and magnetic order, for a metal or an insulator. They leave out the longitudinal shift, anharmonicity and the rest of the zone, so they can't show that a crystal is stable. Against 15 or more crystals' measurements, r²SCAN's and HSE06's highest frequency was typically 2 or 3% off, more if soft. Our DFT code gives the force constants, or VASP the forces on displaced atoms, from which our own scripts take them. The scripts impose the crystal's symmetry and the acoustic sum rule, and find the modes."}, "notes": ["Our DFT code calculated the vibrations at Γ by perturbation theory in BLYP, for the relaxed crystal."], "values": {"lowest_optical_vibration_at_Γ_in_cm⁻¹": 160, "highest_vibration_at_Γ_without_the_longitudinal_shift_in_cm⁻¹": 226}, "structure": {"cell": {"a": 6.317}, "sites": [["Ba", "4a", 0, 0, 0], ["F", "8c", 0.25, 0.25, 0.25]], "relaxed_in": "BLYP", "starting_structure": "a measured one from the Crystallography Open Database"}, "notes_on_the_results": {"notes": ["Optical vibrations at Γ in cm⁻¹, each with the element that has the largest share of its kinetic energy: 160 (×3, 78% F), 226 (×3, 100% F). In a polar crystal these are the transverse frequencies.", "Each element's frequency in cm⁻¹, if one of its atoms moved in every primitive cell, all in step, with the other atoms held, as a root mean square over sites and directions: Ba 74 and F 189. The root mean square of all the frequencies at Γ, with the three acoustic ones as zero, is 160 cm⁻¹."]}, "run_times": {"this_calculation": ["Our DFT code, BLYP DFPT Γ-point phonons with their ground state (3 atoms, 5×5×5 k-mesh): 2 s on 4 vCPUs (AMD EPYC)."]}}